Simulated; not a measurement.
{"formula": "NaFeCrF6", "space_group": "P321", "property": "electric field gradients and quadrupole couplings", "method": {"name": "r²SCAN+U (U = 2.5 eV on Fe and 1 eV on Cr)", "program": "dft", "known_error": "In our tests on 74 crystals, none a known magnet or with a U, 83 quadrupole couplings lay typically 10% from the measured ones, but small ones can be far off, and in four salts with nearly degenerate d orbitals Fe's Mössbauer splittings were mostly 1.6 to 3 times too large."}, "notes": ["The gradients are for atoms at rest. Vzz is the tensor's principal value of largest size. A coupling is the size of eQVzz/h, for the isotope's tabulated quadrupole moment Q (Stone, IAEA, INDC(NDS)-0833, 2021). A site's number counts its element's sites in the structure's order.", "The gradients are those of the magnetic state, whose order, uneven filling of the orbitals or slight distortion can give a site a gradient or an asymmetry that the structure's symmetry forbids. Where it makes a site's atoms differ, the largest is given. An NQR line leaves out the hyperfine field of that order, which would split it.", "The remaining notes are on the crystal's structure and ground state.", "In our tests on five chlorides and bromides, the gap in r²SCAN with a U was up to 1.5 eV too narrow. We have tested no fluoride, whose gap may be several eV too narrow.", "r²SCAN+U can choose the wrong magnetic order, or give one to a crystal that really has none."], "caution": "Some of these results are doubtful; see the notes after them.", "structure": {"cell": {"a": 8.948, "c": 4.876}, "sites": [["Na", "3e", 0.3676, 0, 0], ["Fe", "3f", 0.698, 0, 0.5], ["Cr", "1a", 0, 0, 0], ["Cr", "2d", "1/3", "2/3", 0.5038], ["F", "6g", 0.1024, 0.9016, 0.2297], ["F", "6g", 0.1274, 0.5887, 0.29], ["F", "6g", 0.2278, 0.459, 0.7171]], "relaxed_in": "r²SCAN+U (U = 2.5 eV on Fe and 1 eV on Cr)", "starting_structure": "a guess, made by putting other elements into another crystal's structure, and relaxing or resizing it with learned potentials"}, "values": {"sites": {"Na": {"Vzz_1e21_V_per_m2": -0.37, "asymmetry": 0.64, "Vzz_axis": "at 75° to its shortest bond (to F)", "isotope": "23Na", "quadrupole_coupling_size_MHz": 0.939, "highest_NQR_line_MHz": 0.501}, "Fe": {"Vzz_1e21_V_per_m2": 21.3, "asymmetry": 0.18}, "Cr1": {"Vzz_1e21_V_per_m2": -0.31, "asymmetry": 0.0, "isotope": "53Cr", "quadrupole_coupling_size_MHz": 1.11, "highest_NQR_line_MHz": 0.555}, "Cr2": {"Vzz_1e21_V_per_m2": 0.83, "asymmetry": 0.0, "isotope": "53Cr", "quadrupole_coupling_size_MHz": 3.02, "highest_NQR_line_MHz": 1.51}, "F1": {"Vzz_1e21_V_per_m2": 9.1, "asymmetry": 0.47}, "F2": {"Vzz_1e21_V_per_m2": 6.97, "asymmetry": 0.85}, "F3": {"Vzz_1e21_V_per_m2": 7.06, "asymmetry": 0.87}}}, "ground_state": {"method": "r²SCAN+U", "program": "dft", "energy_above_hull_meV_per_atom": 1, "magnetic_order": "ferrimagnetic"}, "notes_on_the_results": {"notes": ["Where the asymmetry is near 1, Vzz's sign and axis say little.", "The remaining notes are on the crystal's structure and ground state.", "The electrons with a U may settle in several states, and this is the lowest that a search found in this cell."]}, "run_times": {"this_property": ["r²SCAN+U single point with electric field gradients (27 atoms, 144 k-points, spin-polarised): 33 s on 16 vCPUs (AMD EPYC)."]}}